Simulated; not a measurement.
{"formula": "CeIr2Si2", "space_group": "P4/nmm", "property": "Mössbauer parameters", "of": {"nucleus": "193Ir"}, "method": {"name": "r²SCAN", "program": "dft", "known_error": "These runs use the DFT code's usual PAW data, as the ground state did."}, "notes": ["The hyperfine field rests on the calculated magnetic order, leaves out its orbital and dipolar parts, which can be as large, and isn't given as a value. It has hardly been tested at this nucleus, and may be several times off.", "Spin–orbit coupling is left out, which can move the gradients at and beside Ce and Ir. In our tests it moved some heavy elements' by next to nothing, and Bi's in Bi₂Se₃ by over half.", "The gradients are those of the magnetic state, whose order, uneven filling of the orbitals or slight distortion can give a site a gradient or an asymmetry that the structure's symmetry forbids.", "The remaining notes are on the crystal's structure and ground state.", "r²SCAN leaves the 4f electron of trivalent Ce at the Fermi level, which can make an insulator a metal. A partly filled 4f shell has several states in r²SCAN, and a calculation can end in one that is up to 0.1 eV per atom above the lowest.", "r²SCAN can give a metal moments that are too large, or that the real one lacks, and can choose the wrong order."], "caution": "Some of these results are doubtful; see the notes after them.", "values": {"sites": {"Ir1": {"isomer_shift_mm_per_s": 0.05, "quadrupole_splitting_mm_per_s": 0.72, "Vzz_1e21_V_per_m2": 4.64, "asymmetry": 0, "Vzz_axis": "along c", "contact_hyperfine_field_T": null}, "Ir2": {"isomer_shift_mm_per_s": 1.32, "quadrupole_splitting_mm_per_s": -0.29, "Vzz_1e21_V_per_m2": -1.91, "asymmetry": 0, "Vzz_axis": "along c (towards a neighbouring Si)", "contact_hyperfine_field_T": null}}, "mean_isomer_shift_mm_per_s": 0.68}, "structure": {"origin_choice": 2, "cell": {"a": 4.157, "c": 9.859}, "sites": [["Ce", "2c", 0.25, 0.25, 0.2564], ["Ir", "2a", 0.75, 0.25, 0], ["Ir", "2c", 0.25, 0.25, 0.6274], ["Si", "2b", 0.75, 0.25, 0.5], ["Si", "2c", 0.25, 0.25, 0.8708]], "relaxed_in": "r²SCAN", "starting_structure": "a calculated one from the Materials Project"}, "ground_state": {"method": "r²SCAN", "program": "dft", "energy_above_hull_meV_per_atom": 0, "magnetic_order": "antiferromagnetic", "kind_of_order_is_decided_in_this_method": false}, "notes_on_the_results": {"notes": ["The parameters are for atoms at rest. Velocities are for the γ ray of 73 keV. The splitting has the sign of eQVzz, for the ground level's tabulated quadrupole moment Q of +751 mb (Stone, IAEA, INDC(NDS)-0833, 2021). A site's number counts its element's sites in the structure's order.", "At Ir1 the calculation gives a contact hyperfine field of size 2.8 T.", "At Ir2, a coarser mesh of k-points changes the quadrupole splitting by 0.07 mm/s.", "At Ir2 the calculation gives a contact hyperfine field of size 5.1 T.", "By Löwdin's projections in the DFT code, Ir1's d orbitals hold 8.05 electrons, and dxy + dx²−y² − (dxz + dyz)/2 − dz² is −0.19, with z along the axis of Vzz; Ir2's d orbitals hold 8.09 electrons, and dxy + dx²−y² − (dxz + dyz)/2 − dz² is −0.04, with z along the axis of Vzz. These counts move charge from anions to cations, so they compare only between sites with like neighbours, and to about 0.03 electron. A positive imbalance makes Vzz more positive, but uneven p orbitals, which aren't counted, often outweigh it.", "The isomer shift is against Ir metal, from the density at the nucleus by a straight line that is fitted to the measured shifts of 7 sites. So few sites make the known error itself unsure, and five of them are complex ions, which we calculated in salts of our own choice.", "The remaining notes are on the crystal's structure and ground state.", "The magnetic order is undecided, since the lowest states are too close to rank with confidence."]}, "run_times": {"this_property": ["r²SCAN single point with electric field gradients (20 atoms, 576 k-points, spin-polarised): 1.9 min on 16 vCPUs (AMD EPYC).", "r²SCAN single point with electric field gradients on a coarser k-mesh as a check (20 atoms, 288 k-points, spin-polarised): 2.4 min on 4 vCPUs (Intel Xeon).", "r²SCAN single point (20 atoms, 288 k-points, spin-polarised): 42 s on 16 vCPUs (AMD EPYC).", "Together these used 52 vCPU-minutes."]}}